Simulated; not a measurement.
{"formula": "AuSn2", "space_group": "Pnnm", "property": "optical response and colour of a metal", "method": {"name": "r²SCAN", "program": "dft", "known_error": "In our tests on 21 metals, its reflectance near 633 nm missed the measured one by 4 percentage points in the median, but by 19 to 28 in copper, TiN and AuAl₂, and in an earlier test by 38 in VN."}, "notes": ["The spectrum is that of independent particles, without local fields or spin–orbit coupling. The free electrons' damping isn't calculated, but taken as 0.1 eV. The transitions between bands are smeared by 0.1 eV, and their lifetimes, which would smooth peaks and dips, are left out.", "A reflectance is a flat surface's at normal incidence, and the colour is that of its mirror reflection in daylight. They and ε are means over polarisations. The film is free-standing and has that mean ε, and the sunlight is AM1.5G. The sphere is far smaller than the wavelength, and a value for a range is a mean over photon energy.", "r²SCAN puts the filled d bands of Au too high, so any transitions from them begin too low, in a true metal by some tenths of an eV.", "The lowest plasmon is taken as the first energy at which ε₁ rises through zero with an ε₂ under 2, or under 5 if that zero is sharp. The strongest peak of energy loss can lie far higher. Over 8 eV ε₁ often grazes zero, so the plasmon can be many eV wide, and another zero could have counted. Its energy hasn't been tested against measurement."], "values": {"unscreened_plasma_energy_of_free_electrons_eV": 5.82, "least_unscreened_plasma_energy_over_polarisations_eV": 4.3, "polarisation_of_plasmon_and_onset": "along c", "lowest_plasmon_eV": 12.67, "interband_onset_eV": null, "reflectance_percent": {"450 nm": 71, "550 nm": 70, "633 nm": 69, "650 nm": 70}, "permittivity_at_633_nm": {"ε1": -13, "ε2": 39}, "interband_ε2": {"0.5 eV": 28, "0.75 eV": 30, "1 eV": 26, "1.25 eV": 29, "1.5 eV": 44, "2 eV": 37, "3 eV": 15, "5 eV": 3.4}, "plasmonic_quality_−ε1/ε2_at_633_nm": 0.34, "colour_CIELAB": {"L*": 87, "a*": -1, "b*": -1, "C*": 1}, "sunlight_absorbed_by_an_opaque_piece_percent": 32, "daylight_through_a_10_nm_film_percent": 11, "width_of_hyperbolic_range_eV": 0.0, "absorption_of_a_small_sphere_in_water_um2_per_um3": {"400 to 700 nm": 8.9, "700 to 1350 nm": 3.4}, "mean_interband_ε2_from_800_to_2500_nm": 31}, "structure": {"cell": {"a": 5.613, "b": 6.979, "c": 3.875}, "sites": [["Au", "2a", 0, 0, 0], ["Sn", "4g", 0.1928, 0.3612, 0]], "relaxed_in": "r²SCAN", "starting_structure": "a calculated one from the Alexandria database"}, "ground_state": {"method": "r²SCAN", "program": "dft", "energy_above_hull_meV_per_atom": 0, "magnetic_order": "none"}, "notes_on_the_results": {"notes": ["The free electrons' plasma energy is 5.82 eV (6.2 along a, 4.3 along b and 6.7 along c). The plasmon is given for light polarised along c, where the crystal conducts best. That polarisation's ε₁ first rises through zero at 1.25 eV, but with an ε₂ of 27 that is too damped to count as a plasmon. The lowest zero that is sharp, or has little loss, is the plasmon at 12.67 eV.", "Up to 8 eV, the mean ε₂ of the transitions between bands has a local peak of 52 at 1.7 eV. For light polarised along c, the ε₂ of the transitions between bands is already over 1 at 0.3 eV, the lowest energy that is looked at, so no onset is given. A clear window, in which it stays under 1 just above the plasmon, is looked for only where the plasmon lies under 5 eV.", "At 633 nm, depending on the polarisation, it reflects 69% along a, 74% along b and 65% along c, a contrast of 9 points.", "The absorption of a small sphere of it in water has no strong, clear peak between 0.5 and 5 eV, but rises to 146 μm² per μm³ by 5 eV. The sphere's plasmon needs ε₁ near −3.5 and a small ε₂.", "From 0.58 eV to 1.24 eV, ε₁ is negative for one polarisation and positive for another, and that is the widest of several such stretches. But to count as hyperbolic it has to be larger in size than ε₂ in both, and no such range is 0.05 eV wide. Within that stretch it comes nearest at 1.09 eV, where ε is 0.85 + 29i along a, 15 + 33i along b and −11 + 23i along c."]}, "run_times": {"this_property": ["r²SCAN single point with independent-particle optics (6 atoms, 420 k-points, 210-point k-mesh for the optics, 93 bands, k·p interpolation between the k-points): 59 s on 4 vCPUs (AMD EPYC)."]}}